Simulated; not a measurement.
{"material": "amorphous SiO₂/largely crystalline HfO₂ with an oxide layer of 75% Lu and 25% Ti", "family": "dipole layers between amorphous silica and largely crystalline hafnia", "design": {"dopant": "Lu", "codopant": "Ti", "share": 25}, "added_cations_1e14_per_cm2": {"Lu": 5.44, "Ti": 1.81}, "method": "Learned potentials made this structure. NEP89 quenched the two films, and PET-MAD relaxed them, and then, with every mass set to 25 u, melted the middle of the stack at 5000 K, held it at 3200 K for 4.5 ps, cooled it to 1400 K in 9 ps and then to 100 K, and relaxed it. r²SCAN at 500 eV (PAW, Γ point, dipole correction) then relaxed it for up to 12 steps, towards 0.12 eV/Å. Atoms tagged 0 stayed where the potentials put them, and those tagged 2 moved as one body. The undoped stacks' and crystalline oxides' values were calculated beforehand in the DFT code, with the same PAW files. A threshold shift is the vacuum step of a blank, which is the same stack with a layer of HfO₂, less this stack's.", "check_against_measurements": "This method missed its check: for six elements, differences between mean shifts were 0.32 V off, where 0.25 was allowed and predicting no change gives 0.44. That supports a large change's direction, and not its size. The other quantities are unchecked. No measured shift was compared for Lu. Measured with Ti alone, in other stacks: about +0.25 V for 1 nm of its oxide (Maeng et al., Applied Physics Letters 96, 082905, 2010).", "limits": "There is no silicon channel, gate metal or fixed charge, and the layer was put at the interface by hand. The potentials have no explicit long-range electrostatics. PET-MAD's energies favour large dipoles more than r²SCAN's do, so it probably exaggerates differences between layers. The slab's free faces can set its gap. The melt's height is fixed by an assumed volume for each oxide, which the added thickness mostly repeats.", "note": "This is one small glass. Its step scatters from glass to glass by 0.6 to 1.2 V, depending on the layer, so only the mean of many is a prediction. A state's shares are as the DFT code divides it among the atoms, and another division would give other shares.", "zero_of_the_shifts": "The blank only adds HfO₂ to HfO₂, which should shift nothing, yet its vacuum step lies 0.26 ± 0.05 V from that of the stack with no layer, for an unknown cause. So the zero of these shifts is unsure by about that much, and those from the blank were mostly more negative than the measured ones. This layer's mean shift is negative from the blank and positive from the stack with no layer, so the calculation doesn't show which way it moves a threshold.", "threshold_shift_of_all_cells_V": {"mean": -0.221, "standard_error": 0.071, "cells": 128, "mean_from_the_stack_with_no_layer": 0.044}, "r2SCAN": {"vacuum_step_hafnia_less_silica_eV": -2.488, "slab_gap_eV": 3.047, "highest_filled_state_shares": {"O": 0.84, "Si": 0.01, "Hf": 0.0, "Lu": 0.15, "Ti": 0.0}, "lowest_empty_state_shares": {"O": 0.23, "Si": 0.01, "Hf": 0.02, "Lu": 0.02, "Ti": 0.72}, "threshold_shift_V": 0.808, "largest_force_left_eV_per_angstrom": 0.63, "dopants": {"Lu": {"effective_coordination_number": 5.25, "oxygen_bond_angstrom": 2.192, "share_of_its_oxygens_on_Si": 0.56, "share_of_its_oxygens_on_Hf": 0.36}, "Ti": {"effective_coordination_number": 3.65, "oxygen_bond_angstrom": 1.817, "share_of_its_oxygens_on_Si": 0.5, "share_of_its_oxygens_on_Hf": 0.25}}, "Si_O_Si_bridges": 40, "oxygens_on_one_Si": 16, "O_O_bonds": 0}, "structure_from_the_learned_potentials": {"cell_angstrom": [10.5, 10.5, 29.0], "elements": "O O Si O O Si O Si Si O O O Si O O O O O O O O O O Si O O O O O Si Si O Si Si O O O O Si O O O O Si Si O Si Si Si O O Si Si O Si O O O Si O O O Si O Si O O Si O O O Si O O Hf O O O Hf O Hf O O O O O O Hf O O Hf O O O O O Hf O Hf O Hf O Hf O Hf Hf O Hf Hf Hf O Hf O O Hf O O Hf O Hf O Hf O O O O O O O O Hf Hf O Hf O O O O Hf O Hf O O O O O Lu O Lu O O O O Lu O Ti O Lu Lu Ti O O Lu O O", "tags": "101110010000011110111100011001100101111000100010100000101101001000011010121221211211122112111121122211222212222121212122112212211112111222211212111111111111111111111", "positions_angstrom": [[6.423, 7.381, 11.113], [4.267, 9.809, 8.749], [0.709, 1.303, 12.475], [4.16, 1.426, 16.422], [9.964, 0.748, 11.594], [1.011, 0.326, 6.702], [6.202, 9.382, 6.829], [8.412, 0.302, 11.8], [4.406, 6.244, 7.171], [1.91, 1.123, 5.6], [3.037, 5.492, 7.561], [6.726, 3.792, 5.141], [10.164, 8.204, 6.589], [8.771, 3.796, 11.252], [4.8, 2.198, 13.897], [1.813, 0.148, 12.719], [7.438, 1.528, 11.323], [7.624, 4.59, 7.559], [0.909, 6.449, 10.158], [3.557, 8.57, 12.797], [4.184, 10.104, 14.751], [2.332, 9.346, 10.507], [8.337, 10.475, 7.819], [10.288, 6.881, 9.131], [7.386, 8.302, 8.868], [2.179, 3.798, 9.399], [8.123, 9.426, 11.071], [5.408, 3.419, 7.423], [9.9, 5.67, 8.125], [2.136, 9.134, 12.132], [4.272, 8.562, 14.269], [10.489, 1.35, 7.407], [3.357, 1.663, 6.127], [2.609, 2.766, 10.603], [8.288, 2.269, 6.488], [1.389, 2.552, 11.689], [3.871, 3.26, 11.552], [6.076, 4.352, 12.782], [7.676, 8.019, 10.402], [9.252, 4.658, 5.637], [2.946, 2.609, 7.408], [0.332, 9.541, 5.976], [0.952, 8.164, 12.548], [2.288, 4.052, 7.736], [7.985, 3.82, 6.169], [8.599, 2.178, 9.123], [7.853, 2.836, 10.391], [4.647, 9.438, 7.208], [2.818, 10.322, 9.306], [0.233, 6.815, 5.954], [1.908, 10.267, 7.926], [6.268, 4.406, 8.412], [8.918, 1.454, 7.726], [4.84, 5.424, 5.805], [4.896, 1.035, 15.059], [10.433, 8.205, 8.203], [3.782, 4.688, 13.83], [6.548, 3.678, 9.82], [7.622, 9.087, 7.483], [9.052, 7.103, 10.273], [4.16, 0.255, 6.355], [5.475, 5.844, 8.379], [7.156, 6.426, 16.582], [4.175, 7.852, 6.961], [10.364, 5.351, 6.592], [8.543, 8.26, 6.43], [1.026, 4.237, 6.735], [4.654, 3.575, 12.965], [9.145, 0.525, 16.287], [4.233, 2.712, 5.211], [2.94, 1.315, 9.936], [5.255, 3.833, 5.826], [5.641, 9.755, 18.063], [6.599, 0.817, 23.799], [6.942, 2.518, 19.762], [6.602, 4.317, 23.809], [1.348, 0.815, 23.799], [0.272, 9.575, 18.188], [2.644, 9.558, 23.43], [0.249, 2.526, 18.2], [6.979, 5.951, 19.848], [9.37, 2.565, 22.04], [5.528, 0.802, 20.141], [5.631, 2.639, 18.251], [2.773, 0.822, 19.927], [9.041, 7.817, 23.851], [6.648, 6.064, 21.847], [4.161, 4.21, 18.458], [5.481, 4.479, 20.077], [6.644, 9.567, 21.842], [1.644, 6.099, 19.717], [8.065, 7.648, 19.71], [2.772, 7.836, 19.907], [5.522, 7.776, 20.027], [6.648, 2.573, 21.845], [8.19, 2.551, 18.092], [9.547, 4.205, 18.395], [1.396, 6.061, 21.847], [2.646, 2.561, 23.433], [6.6, 7.818, 23.8], [6.873, 9.607, 19.712], [8.111, 4.307, 20.01], [7.896, 9.564, 23.425], [4.116, 9.56, 22.04], [10.482, 0.815, 22.325], [7.897, 2.563, 23.429], [2.048, 4.807, 15.992], [7.896, 6.064, 23.432], [2.645, 6.059, 23.434], [10.481, 7.814, 22.326], [3.79, 7.811, 23.857], [4.186, 0.895, 18.351], [3.794, 4.309, 23.859], [8.207, 9.598, 18.153], [5.23, 7.811, 22.329], [0.249, 7.866, 20.176], [4.119, 6.061, 22.046], [9.484, 0.814, 18.384], [1.348, 7.811, 23.802], [10.485, 4.314, 22.33], [2.73, 4.392, 19.96], [1.67, 9.599, 19.716], [9.041, 0.811, 23.85], [9.368, 9.565, 22.034], [5.895, 7.369, 17.085], [3.789, 0.806, 23.852], [1.399, 2.571, 21.846], [3.0, 2.624, 18.259], [0.271, 4.291, 20.16], [0.239, 0.805, 20.142], [4.252, 7.954, 18.398], [5.235, 4.313, 22.333], [5.891, 8.258, 14.33], [1.61, 2.573, 19.752], [8.344, 6.426, 12.866], [4.121, 2.564, 22.046], [1.394, 9.562, 21.843], [9.044, 4.312, 23.853], [5.23, 0.811, 22.327], [7.349, 5.348, 17.845], [9.585, 7.936, 18.396], [1.352, 4.314, 23.807], [8.069, 0.809, 19.932], [9.369, 6.064, 22.043], [3.109, 9.588, 18.123], [3.368, 6.137, 18.159], [6.933, 3.501, 16.395], [0.066, 1.8, 13.955], [10.409, 6.481, 12.043], [10.438, 4.842, 13.491], [6.996, 5.508, 15.279], [0.072, 6.112, 18.302], [8.252, 0.036, 13.412], [8.348, 4.362, 13.177], [9.406, 4.264, 16.436], [8.818, 1.193, 14.677], [8.396, 7.498, 16.627], [0.446, 3.802, 15.126], [6.955, 9.339, 16.286], [3.569, 5.462, 15.473], [3.611, 7.363, 15.197], [8.053, 2.813, 14.681], [6.339, 6.607, 12.988], [4.829, 4.527, 16.532], [6.484, 0.797, 15.479]]}, "structure_after_r2SCAN": {"cell_angstrom": [10.5, 10.5, 29.0], "elements": "O O Si O O Si O Si Si O O O Si O O O O O O O O O O Si O O O O O Si Si O Si Si O O O O Si O O O O Si Si O Si Si Si O O Si Si O Si O O O Si O O O Si O Si O O Si O O O Si O O Hf O O O Hf O Hf O O O O O O Hf O O Hf O O O O O Hf O Hf O Hf O Hf O Hf Hf O Hf Hf Hf O Hf O O Hf O O Hf O Hf O Hf O O O O O O O O Hf Hf O Hf O O O O Hf O Hf O O O O O Lu O Lu O O O O Lu O Ti O Lu Lu Ti O O Lu O O", "tags": "101110010000011110111100011001100101111000100010100000101101001000011010121221211211122112111121122211222212222121212122112212211112111222211212111111111111111111111", "positions_angstrom": [[6.304, 7.51, 11.03], [4.267, 9.809, 8.749], [0.704, 1.412, 12.542], [3.374, 1.629, 15.985], [9.694, 0.809, 12.189], [1.011, 0.326, 6.702], [6.202, 9.382, 6.829], [8.139, 0.255, 11.909], [4.406, 6.244, 7.171], [1.91, 1.123, 5.6], [3.037, 5.492, 7.561], [6.726, 3.792, 5.141], [10.164, 8.204, 6.589], [8.695, 3.656, 11.31], [4.395, 2.724, 13.758], [1.803, 0.259, 12.716], [7.286, 1.424, 11.198], [7.624, 4.59, 7.559], [0.898, 6.53, 10.198], [3.517, 8.698, 12.777], [4.417, 10.498, 14.352], [2.298, 9.441, 10.496], [8.337, 10.475, 7.819], [10.288, 6.881, 9.131], [7.386, 8.302, 8.868], [2.017, 3.821, 9.34], [8.191, 9.372, 11.161], [5.408, 3.419, 7.423], [9.9, 5.67, 8.125], [2.102, 9.254, 12.099], [4.229, 8.912, 14.21], [10.489, 1.35, 7.407], [3.357, 1.663, 6.127], [2.502, 2.822, 10.511], [8.288, 2.269, 6.488], [1.239, 2.523, 11.524], [3.67, 3.551, 11.406], [6.002, 4.52, 12.584], [7.656, 8.013, 10.396], [9.252, 4.658, 5.637], [2.946, 2.609, 7.408], [0.332, 9.541, 5.976], [0.929, 8.318, 12.577], [2.288, 4.052, 7.736], [7.985, 3.82, 6.169], [8.599, 2.178, 9.123], [7.782, 2.779, 10.367], [4.647, 9.438, 7.208], [2.834, 10.377, 9.278], [0.233, 6.815, 5.954], [1.908, 10.267, 7.926], [6.268, 4.406, 8.412], [8.918, 1.454, 7.726], [4.84, 5.424, 5.805], [4.491, 1.54, 14.86], [10.433, 8.205, 8.203], [3.815, 5.34, 13.481], [6.51, 3.655, 9.811], [7.622, 9.087, 7.483], [9.01, 7.075, 10.238], [4.16, 0.255, 6.355], [5.475, 5.844, 8.379], [6.834, 6.771, 16.28], [4.175, 7.852, 6.961], [10.364, 5.351, 6.592], [8.543, 8.26, 6.43], [1.026, 4.237, 6.735], [4.489, 4.005, 12.739], [8.798, 0.751, 15.892], [4.233, 2.712, 5.211], [2.976, 1.379, 9.912], [5.255, 3.833, 5.826], [5.199, 10.04, 17.504], [6.122, 1.246, 23.322], [6.518, 2.966, 19.315], [6.125, 4.745, 23.332], [0.871, 1.244, 23.323], [-0.172, 9.982, 17.772], [2.166, 9.986, 22.954], [-0.153, 2.914, 17.71], [6.447, 6.433, 19.277], [8.892, 2.994, 21.563], [5.045, 1.16, 19.657], [5.177, 3.015, 17.811], [2.307, 1.24, 19.489], [8.563, 8.246, 23.375], [6.17, 6.492, 21.37], [3.712, 4.606, 18.056], [5.009, 4.902, 19.619], [6.167, 9.995, 21.365], [1.205, 6.508, 19.252], [7.612, 8.084, 19.294], [2.321, 8.23, 19.426], [5.028, 8.252, 19.62], [6.171, 3.002, 21.368], [7.794, 2.95, 17.636], [9.107, 4.664, 17.938], [0.919, 6.49, 21.37], [2.169, 2.989, 22.956], [6.123, 8.247, 23.324], [6.374, 10.002, 19.223], [7.599, 4.716, 19.599], [7.418, 9.992, 22.949], [3.639, 9.988, 21.563], [10.005, 1.243, 21.849], [7.419, 2.992, 22.953], [1.871, 5.391, 15.526], [7.419, 6.492, 22.956], [2.167, 6.487, 22.958], [10.004, 8.242, 21.85], [3.312, 8.24, 23.38], [3.704, 1.263, 17.938], [3.317, 4.738, 23.382], [7.777, 10.045, 17.745], [4.753, 8.24, 21.853], [-0.198, 8.288, 19.727], [3.641, 6.49, 21.57], [9.049, 1.229, 18.007], [0.87, 8.239, 23.326], [10.008, 4.743, 21.853], [2.264, 4.789, 19.541], [1.228, 9.99, 19.263], [8.563, 1.24, 23.374], [8.89, 9.994, 21.557], [5.562, 7.252, 17.254], [3.311, 1.234, 23.376], [0.921, 2.999, 21.369], [2.561, 3.034, 17.82], [-0.199, 4.706, 19.684], [-0.223, 1.24, 19.7], [3.784, 8.332, 17.888], [4.758, 4.742, 21.857], [5.784, 8.423, 14.328], [1.152, 2.991, 19.289], [8.224, 6.63, 12.784], [3.644, 2.992, 21.569], [0.917, 9.99, 21.366], [8.567, 4.741, 23.376], [4.753, 1.24, 21.85], [7.36, 5.728, 17.466], [9.132, 8.36, 17.977], [0.874, 4.742, 23.331], [7.596, 1.243, 19.504], [8.891, 6.492, 21.566], [2.645, 9.996, 17.713], [2.89, 6.49, 17.728], [6.556, 3.695, 15.975], [0.284, 2.019, 14.023], [10.337, 6.664, 12.043], [10.396, 4.92, 13.295], [6.63, 5.806, 15.012], [-0.331, 6.561, 17.841], [7.704, 0.156, 13.51], [8.28, 4.57, 13.086], [9.194, 4.657, 15.974], [8.936, 1.415, 14.276], [7.903, 7.994, 16.209], [0.402, 4.017, 15.026], [6.829, 10.026, 15.687], [3.432, 5.983, 15.186], [3.51, 7.992, 15.362], [8.004, 2.897, 14.403], [6.162, 6.758, 12.906], [4.488, 4.846, 16.155], [5.985, 1.6, 15.517]]}, "run_times": ["melt and quench of 2 cells with the learned potential PET-MAD, 64 runs (165 atoms): 2,186 to 5,502 s each on 4 vCPUs (AMD EPYC, Intel Xeon).", "r²SCAN relaxation, 128 runs (165 atoms): 105 to 862 s each on 16 vCPUs (AMD EPYC, Intel Xeon).", "HSE06 single point, 4 runs (165 atoms): 472 to 562 s each on 16 vCPUs (AMD EPYC)."]}